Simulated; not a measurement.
{"formula": "Sc0.733Hf0.267Ru", "space_group": "Pm-3m", "property": "random alloy", "of": {"alloy": "Sc1-xHfxRu", "x": 0.267}, "method": {"name": "r²SCAN on a special quasirandom cell of 60 atoms, at 0 K and without the entropy of mixing", "program": "The DFT code, and icet 4.0 for the arrangement", "known_error": "We have no test on such alloys, and in our tests on eight alloys of two metals, the mixing energy missed the measured or fitted one by 17 meV per atom on average, and by 48 in Cu–Au."}, "notes": ["Neither end member was found to have moments, and the cell was calculated without spin.", "The distances are means over each shared site's 8 nearest atoms.", "The formation energy is relative to hcp Sc (ferromagnetic in r²SCAN, unlike the real metal; the moments lower that metal by about 40 meV per Sc atom), hcp Hf and hcp Ru."], "values": {"mixing_energy_meV_per_atom": -29.0, "interaction_parameter_eV_per_shared_site": -0.296, "formation_energy_eV_per_atom": -0.669, "density_g_per_cm3": 9.19, "volume_Å3_per_atom": 16.41, "volume_above_vegards_law_percent": -0.1, "mean_nearest_neighbour_distances_Å": {"Sc–Ru": 2.78, "Hf–Ru": 2.76}}, "structure": {"cell": {"a": 3.202}, "sites": [[{"Sc": 0.733, "Hf": 0.267}, "1a", 0, 0, 0], ["Ru", "1b", 0.5, 0.5, 0.5]], "relaxed_in": "r²SCAN", "starting_structure": "one between the relaxed ScRu and HfRu, both begun in the structure of ScRu, which is a measured one from the Crystallography Open Database"}, "ground_state": {"method": "r²SCAN", "program": "dft", "energy_above_hull_meV_per_atom": 3}, "notes_on_the_results": {"notes": ["Among measured and predicted phases the hull is of Sc3HfRu4 (R-3m) and ScHfRu2 (Fm-3m), and lies 32 meV per atom below the end members in this structure, from which the mixing energy is taken.", "The mixing energy takes the end members on their usual meshes, and would be −28.5 meV per atom with them on the cell's own k-points. In our tests on small cells of metals, the k-points left errors of up to 4 meV per atom in the mixing energy.", "The structure is the supercell's average, in ScRu's symmetry, and the atoms lie up to 0.04 Å from its sites. A learned potential took the relaxation's first steps, and DFT finished it."]}, "run_times": {"this_property": ["r²SCAN single point, 9 runs: from 3 s (2 atoms, 13×13×13 k-mesh, light settings) to 11 s (4 atoms, 1,024 k-points, spin-polarised, light settings) on 4 vCPUs, summing to 46 s.", "r²SCAN relaxation, 2 runs (2 atoms, 4 steps): 6 s (2,916 k-points) and 8 s (6,912 k-points) on 4 vCPUs (Intel Xeon 6975P-C).", "r²SCAN single point with band energies (2 atoms, 1,372 k-points, bands at 231 k-points): 5 s on 4 vCPUs (Intel Xeon 6975P-C).", "The learned potential PET-MAD, first guess at the structure, which DFT may not use (2 atoms): 11 s on 4 vCPUs (AMD EPYC).", "r²SCAN single point, 6 runs (2 atoms): from 4 s (1,458 k-points, light settings) to 41 s (3,000 k-points) on 4 vCPUs (AMD EPYC), summing to 94 s.", "r²SCAN single point (60 atoms, 100 k-points): 3.9 min on 16 vCPUs (AMD EPYC).", "r²SCAN relaxation, 2 runs (2 atoms): 7 s (2,916 k-points, 5 steps) and 11 s (6,912 k-points, 4 steps) on 4 vCPUs (AMD EPYC).", "r²SCAN relaxation (60 atoms, 48 k-points, 4 steps): 3.2 min on 16 vCPUs (AMD EPYC).", "r²SCAN single point with band energies (2 atoms, 1,372 k-points, bands at 231 k-points): 7 s on 4 vCPUs (AMD EPYC).", "The learned potential PET-MAD, relaxations of the shaken end members, with the choice of their supercell (60 atoms): 49 s on 4 vCPUs (AMD EPYC).", "icet and the learned potential PET-MAD, search for a special quasirandom structure, and its relaxation to start DFT from (60 atoms): 60 s on 4 vCPUs (AMD EPYC).", "Together these used 2.2 vCPU-hours.", "Its runs, timed or not, include those on its pure end members."]}}